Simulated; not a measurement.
{"subject": "A step of wet etching: the Si–N bond of Si(NH₂)F₂–NHSiH₃, attacked in water by OH⁻ with N(CH₃)₄⁺, with 3 further water molecules", "context": "The cluster is a free molecule that stands for one site of silicon nitride, with no lattice to hold it. The etchant is met in concentrated TMAH. Clusters and etchants are crossed systematically, so this needn't be a workable etch, and one step's rate isn't a film's etch rate.", "cluster_smiles": "N[Si:1](F)(F)[NH:2][SiH3]", "etchant_smiles": "[OH-:3].C[N+](C)(C)C", "numbered_atoms": "1 is the centre, 2 leaves it, and 3 or an atom like it attacks. Protons on N, O, S and halogens are free to move, so the names are of the starting forms.", "total_charge": 0, "method": {"search": "A learned potential (OrbMol-v2), with a correction for the solvent that we fitted to DFT, searched at random for the complexes, intermediates and saddles, with protons passing directly or by way of the other molecules. It kept only paths on which the named etchant breaks the named bond, though a water may bind the centre too, and which leave the cluster's other bonds whole. So an attack by another of the molecules, on another bond or on a capping group may be faster. Most of that search ran on a quicker network that we taught to copy the potential, which then refined the lowest. All structures are closed shells, so no path by way of radicals, or of the solid's own electrons and holes, was searched.", "structures_and_vibrations": "B3LYP-D4 in PySCF, in a C-PCM continuum of water with SMD's radii (but at least 2 Å for metals), then converged the lowest candidates, followed each saddle downhill to both its ends by relaxations in short steps, and gave the vibrations, by differences of its forces. Its basis is def2-SVP on H to F, and def2-TZVP on heavier atoms without the main groups' f functions, with diffuse functions on N, chalcogens and halogens. Every structure, vibration and energy here is from DFT or beyond. ", "energies": "Final energies are single points by PySCF, in the def2-TZVPD basis with density fitting, in SMD's continuum of water at 25 °C, with SMD18's radii for Br and I and at least 2 Å for each metal. Elements past Kr have def2's scalar-relativistic core potentials, and there is no other relativity, no spin–orbit coupling and no counterpoise correction. The second continuum is C-PCM, with 1.2 times the van der Waals radii (1.32 Å for H, and at least 2.4 Å for metals) and no surface tensions. The values in a vacuum are on the same structures. There most ions with two or more negative charges don't bind their last electrons, which only the basis holds in. CCSD(T) is a composite estimate of its basis limit in a vacuum, with ωB97M-V's solvation energy added: Hartree–Fock in quadruple zeta, MP2's correlation extrapolated from triple and quadruple zeta (both by PySCF), and Psi4's DLPNO-CCSD(T) less its local MP2 in triple zeta, with its normal cut-offs, but for a tight one on pairs and looser ones on triples. The bases are jun-cc-pV(n+d)Z for H, B to F and Al to Cl, cc-pwCVnZ for the d block, and aug-cc-pwCVnZ less its highest diffuse shell for the heavier p block, with core potentials from Cu on. The d block's outer cores and the heavier p block's d shells are correlated, and other cores are frozen. On 14 small reactions of ours, the local approximation was 0.014 eV (0.6% of their mean size) from canonical CCSD(T) on average, and at most 0.04 eV (3%), and bound every complex a little too weakly.", "charges_and_bond_orders": "Charges, Wiberg's bond orders (both in intrinsic atomic orbitals) and frontier levels are ωB97M-V's in SMD. Atoms are numbered by their lines in that point's own structure, and angles are in degrees.", "free_energies": "A free energy adds to each method's energy the zero-point and thermal terms of a rigid rotor and harmonic oscillator, with Grimme's free-rotor entropy for soft modes, at 1 mol/L. Each state is the lowest arrangement that was found for it, with no symmetry number or entropy of conformers, so values are for one bond. Changes of conformer and of hydrogen bonds, the moves of protons away from an intermediate's centre or within the reactants' and products' complexes, and a metal's uptake of water are all taken to be fast.", "barriers_and_rates": "The barrier is the largest rise in free energy along the path, from the separate reactants, their complex, or any intermediate that is reached before that rise's top. B3LYP-D4, with estimated thermal terms, judges which minima off the path are so reached. But where such a minimum seemed deep enough to raise the barrier, and its way in lay within about 30 kJ/mol of that top, ωB97M-V at 25 °C settles it for all methods. Every method's barrier is along the path that is lowest by ωB97M-V, which needn't be its own lowest. Rates are Eyring's, with no tunnelling or recrossing. The continuum is that of pure water at 25 °C at every temperature, which is a rough stand-in for a hot or concentrated bath, and its own entropy is counted in the energy. Bringing molecules together costs a gas's entropy here, so a barrier from the separate reactants probably grows too fast with temperature, by roughly 15 kJ/mol in 100 K, and these rates give no reliable activation energy."}, "known_errors": "These calculations missed their check against measurements, in every method. On 31 measured rates of molecules in water, ωB97M-V's barriers are 13 kJ/mol (17%) off on average, which is over a hundredfold in rate. It orders 49 of 53 clearly different pairs of molecules' rates rightly, but its differences are about as far off as the measured ones are large. Against 19 etch rates of Si, Ge and their compounds, each taken as one site's barrier, it's 27 kJ/mol (30%) off, and orders only 16 of 21 clear pairs rightly, so it doesn't predict selectivities. Its 22 activation energies are 30 kJ/mol (51%) too low on average. No molecule tested an oxidation, fluoride's attack on Si, or any bond of Si or Ge but Si–O, and nothing tested HfO₂, ZrO₂, a low-k film or any III–V compound but AlN. For Si–N bonds, ωB97M-V's barriers are 38 kJ/mol (40%) too low on average against six etch rates of silicon nitride, and they wrongly make it faster than silica in dilute HF. Water's own path also runs in such a bath, so a barrier above water's doesn't mean that this etchant slows the step. In our own tests, three new searches in place of the one, with an earlier and less thorough way of following them up, moved 102 barriers by 4 kJ/mol (6%) on average, 13 of them by over 10, and by at most 26. Converging and vibrating the structures again in a triple-zeta basis on every atom moved 21 smaller cases' barriers by 1.2 kJ/mol (1.4%) on average, and by at most 4. The forces leave out the grid's response. Adding it, on a finer grid, moved 34 structures' free energies by 0.3 kJ/mol on average (0.4% of a typical barrier), and by at most 3.", "separate_reactants": {"about": "The zero of every level is the cluster alone at 1 mol/L, and the etchant together with its waters at 1 mol/L, each in the continuum. That leaves out the coming together of C₄H₁₂N⁺ and OH⁻ from a dilute bath, whose free energy is +6 kJ/mol by ωB97M-V at 1 mol/L, from three waters round each.", "cluster": {"centre": "Si2", "centre's_charge": 1.97, "centre's_neighbours": [{"atoms": "Si2–N5", "group": "NH(Si), which leaves", "length_ang": 1.686, "bond_order": 0.83, "charge": -1.21, "hydrogen_bonds_accepted": 0}, {"atoms": "Si2–N1", "group": "NH₂", "length_ang": 1.676, "bond_order": 0.87, "charge": -1.06, "hydrogen_bonds_accepted": 0, "angle_from_the_leaving_atom": 112}, {"atoms": "Si2–F3", "group": "F", "length_ang": 1.616, "bond_order": 0.62, "charge": -0.59, "hydrogen_bonds_accepted": 0, "angle_from_the_leaving_atom": 107}, {"atoms": "Si2–F4", "group": "F", "length_ang": 1.615, "bond_order": 0.62, "charge": -0.59, "hydrogen_bonds_accepted": 0, "angle_from_the_leaving_atom": 114}], "highest_filled_eV": -10.246, "lowest_empty_eV": 0.798}, "etchant_with_its_waters": {"molecules": "C₄H₁₂N⁺ + OH⁻ + 3 H₂O", "highest_filled_eV": -9.823}}, "mechanism": "associative: the centre takes a new group, and the bond breaks afterwards", "lowest_path_found": [{"point": "the reactants' complex", "molecules": "Si₂H₆N₂F₂ + C₄H₁₂N⁺ + OH⁻ + 3 H₂O", "free_energy_at_25_C_kJ_per_mol": {"ωB97M-V": 29.5, "PBE0-D3(BJ)": 23.6, "r²SCAN-D4": 23.7, "LC-ωPBE-D3(BJ)": 30.7, "ωB97M-V in C-PCM": 21.8}, "energy_without_thermal_terms_by_ωB97M-V_kJ_per_mol": -33.1, "centre": "Si2", "centre's_charge": 1.94, "centre's_neighbours": [{"atoms": "Si2–N5", "group": "NH(Si), which leaves", "length_ang": 1.674, "bond_order": 0.86, "charge": -1.24, "hydrogen_bonds_accepted": 0}, {"atoms": "Si2–N1", "group": "NH₂", "length_ang": 1.689, "bond_order": 0.85, "charge": -1.04, "hydrogen_bonds_accepted": 1, "angle_from_the_leaving_atom": 112}, {"atoms": "Si2–F3", "group": "F", "length_ang": 1.62, "bond_order": 0.62, "charge": -0.59, "hydrogen_bonds_accepted": 0, "angle_from_the_leaving_atom": 113}, {"atoms": "Si2–F4", "group": "F", "length_ang": 1.622, "bond_order": 0.61, "charge": -0.59, "hydrogen_bonds_accepted": 0, "angle_from_the_leaving_atom": 110}]}, {"point": "saddle 1", "what": "Between the two ends of its descents, Si2–O15 forms and H40 moves from O15 to O13.", "unstable_mode_per_cm": "28i", "that_mode_mostly_changes": ["Si2–O15"], "free_energy_at_25_C_kJ_per_mol": {"ωB97M-V": 36.7, "PBE0-D3(BJ)": 39.9, "r²SCAN-D4": 36.0, "LC-ωPBE-D3(BJ)": 41.0, "ωB97M-V in C-PCM": 40.1}, "energy_without_thermal_terms_by_ωB97M-V_kJ_per_mol": -35.7, "centre": "Si2", "centre's_charge": 1.94, "centre's_neighbours": [{"atoms": "Si2–N5", "group": "NH(Si), which leaves", "length_ang": 1.691, "bond_order": 0.82, "charge": -1.2, "hydrogen_bonds_accepted": 0}, {"atoms": "Si2–N1", "group": "NH₂", "length_ang": 1.697, "bond_order": 0.83, "charge": -1.04, "hydrogen_bonds_accepted": 1, "angle_from_the_leaving_atom": 118}, {"atoms": "Si2–F3", "group": "F", "length_ang": 1.618, "bond_order": 0.62, "charge": -0.58, "hydrogen_bonds_accepted": 0, "angle_from_the_leaving_atom": 112}, {"atoms": "Si2–F4", "group": "F", "length_ang": 1.621, "bond_order": 0.61, "charge": -0.59, "hydrogen_bonds_accepted": 0, "angle_from_the_leaving_atom": 106}, {"atoms": "Si2–O15", "group": "OH₂", "length_ang": 2.904, "bond_order": 0.07, "charge": -0.83, "hydrogen_bonds_accepted": 0, "angle_from_the_leaving_atom": 80}]}, {"point": "intermediate 1", "what": "an adduct", "molecules": "Si₂H₇N₂OF₂⁻ + C₄H₁₂N⁺ + 3 H₂O", "free_energy_at_25_C_kJ_per_mol": {"ωB97M-V": -50.1, "PBE0-D3(BJ)": -43.2, "r²SCAN-D4": -47.6, "LC-ωPBE-D3(BJ)": -45.9, "ωB97M-V in C-PCM": -58.6}, "energy_without_thermal_terms_by_ωB97M-V_kJ_per_mol": -130.4, "centre": "Si2", "centre's_charge": 1.85, "centre's_neighbours": [{"atoms": "Si2–N5", "group": "NH(Si), which leaves", "length_ang": 1.737, "bond_order": 0.74, "charge": -1.18, "hydrogen_bonds_accepted": 0}, {"atoms": "Si2–N1", "group": "NH₂", "length_ang": 1.753, "bond_order": 0.73, "charge": -1.0, "hydrogen_bonds_accepted": 1, "angle_from_the_leaving_atom": 124}, {"atoms": "Si2–F3", "group": "F", "length_ang": 1.747, "bond_order": 0.45, "charge": -0.66, "hydrogen_bonds_accepted": 0, "angle_from_the_leaving_atom": 90}, {"atoms": "Si2–F4", "group": "F", "length_ang": 1.745, "bond_order": 0.45, "charge": -0.63, "hydrogen_bonds_accepted": 1, "angle_from_the_leaving_atom": 91}, {"atoms": "Si2–O7", "group": "OH", "length_ang": 1.695, "bond_order": 0.66, "charge": -0.88, "hydrogen_bonds_accepted": 1, "angle_from_the_leaving_atom": 119}], "imaginary_modes_counted_as_real_per_cm": ["10i"]}, {"point": "saddle 2", "what": "Between the two ends of its descents, H36 moves from O13 to N5.", "unstable_mode_per_cm": "979i", "that_mode_mostly_changes": ["O13–H36", "N5–H36"], "free_energy_at_25_C_kJ_per_mol": {"ωB97M-V": 11.0, "PBE0-D3(BJ)": 5.8, "r²SCAN-D4": 1.5, "LC-ωPBE-D3(BJ)": 8.5, "ωB97M-V in C-PCM": 11.5}, "energy_without_thermal_terms_by_ωB97M-V_kJ_per_mol": -63.8, "centre": "Si2", "centre's_charge": 1.88, "centre's_neighbours": [{"atoms": "Si2–N5", "group": "NH₂(Si), which leaves", "length_ang": 1.945, "bond_order": 0.48, "charge": -1.05, "hydrogen_bonds_accepted": 0}, {"atoms": "Si2–N1", "group": "NH₂", "length_ang": 1.737, "bond_order": 0.76, "charge": -1.02, "hydrogen_bonds_accepted": 1, "angle_from_the_leaving_atom": 90}, {"atoms": "Si2–F3", "group": "F", "length_ang": 1.663, "bond_order": 0.55, "charge": -0.6, "hydrogen_bonds_accepted": 0, "angle_from_the_leaving_atom": 88}, {"atoms": "Si2–F4", "group": "F", "length_ang": 1.715, "bond_order": 0.49, "charge": -0.66, "hydrogen_bonds_accepted": 0, "angle_from_the_leaving_atom": 176}, {"atoms": "Si2–O14", "group": "OH", "length_ang": 1.664, "bond_order": 0.74, "charge": -0.95, "hydrogen_bonds_accepted": 0, "angle_from_the_leaving_atom": 93}], "other_changing_bonds": [{"atoms": "N5–H36", "length_ang": 1.246, "bond_order": 0.47}, {"atoms": "O13–H36", "length_ang": 1.269, "bond_order": 0.38}]}, {"point": "intermediate 2", "what": "an adduct", "molecules": "Si₂H₈N₂OF₂ + C₄H₁₂N⁺ + OH⁻ + 2 H₂O", "free_energy_at_25_C_kJ_per_mol": {"ωB97M-V": 5.9, "PBE0-D3(BJ)": 4.8, "r²SCAN-D4": 0.1, "LC-ωPBE-D3(BJ)": 5.5, "ωB97M-V in C-PCM": 9.9}, "energy_without_thermal_terms_by_ωB97M-V_kJ_per_mol": -77.4, "centre": "Si2", "centre's_charge": 1.89, "centre's_neighbours": [{"atoms": "Si2–N5", "group": "NH₂(Si), which leaves", "length_ang": 2.046, "bond_order": 0.39, "charge": -0.96, "hydrogen_bonds_accepted": 0}, {"atoms": "Si2–N1", "group": "NH₂", "length_ang": 1.726, "bond_order": 0.78, "charge": -1.02, "hydrogen_bonds_accepted": 1, "angle_from_the_leaving_atom": 89}, {"atoms": "Si2–F3", "group": "F", "length_ang": 1.655, "bond_order": 0.56, "charge": -0.6, "hydrogen_bonds_accepted": 0, "angle_from_the_leaving_atom": 86}, {"atoms": "Si2–F4", "group": "F", "length_ang": 1.695, "bond_order": 0.52, "charge": -0.65, "hydrogen_bonds_accepted": 0, "angle_from_the_leaving_atom": 176}, {"atoms": "Si2–O14", "group": "OH", "length_ang": 1.643, "bond_order": 0.77, "charge": -0.97, "hydrogen_bonds_accepted": 0, "angle_from_the_leaving_atom": 89}]}, {"point": "saddle 3", "what": "Between the two ends of its descents, Si2–N5 breaks and H37 moves from O14 to O13.", "unstable_mode_per_cm": "254i", "that_mode_mostly_changes": ["O13–H37", "O14–H37"], "free_energy_at_25_C_kJ_per_mol": {"ωB97M-V": 2.0, "PBE0-D3(BJ)": 2.4, "r²SCAN-D4": -5.2, "LC-ωPBE-D3(BJ)": 5.1, "ωB97M-V in C-PCM": 4.9}, "energy_without_thermal_terms_by_ωB97M-V_kJ_per_mol": -71.3, "note": "By ωB97M-V, with the thermal terms, it lies under a neighbouring minimum, and so is no barrier from that side.", "centre": "Si2", "centre's_charge": 1.91, "centre's_neighbours": [{"atoms": "Si2–N5", "group": "NH₂(Si), which leaves", "length_ang": 2.372, "bond_order": 0.23, "charge": -0.97, "hydrogen_bonds_accepted": 0}, {"atoms": "Si2–N1", "group": "NH₂", "length_ang": 1.718, "bond_order": 0.78, "charge": -1.03, "hydrogen_bonds_accepted": 1, "angle_from_the_leaving_atom": 84}, {"atoms": "Si2–F3", "group": "F", "length_ang": 1.637, "bond_order": 0.58, "charge": -0.59, "hydrogen_bonds_accepted": 0, "angle_from_the_leaving_atom": 81}, {"atoms": "Si2–F4", "group": "F", "length_ang": 1.666, "bond_order": 0.55, "charge": -0.63, "hydrogen_bonds_accepted": 0, "angle_from_the_leaving_atom": 175}, {"atoms": "Si2–O14", "group": "OH", "length_ang": 1.608, "bond_order": 0.86, "charge": -1.0, "hydrogen_bonds_accepted": 0, "angle_from_the_leaving_atom": 85}], "other_changing_bonds": [{"atoms": "O13–H37", "length_ang": 1.341, "bond_order": 0.33}, {"atoms": "O14–H37", "length_ang": 1.108, "bond_order": 0.53}], "other_imaginary_modes_counted_as_real_per_cm": ["68i"]}, {"point": "the products' complex", "molecules": "SiH₄NO₂F₂⁻ + C₄H₁₂N⁺ + SiH₅N + 2 H₂O", "free_energy_at_25_C_kJ_per_mol": {"ωB97M-V": -71.7, "PBE0-D3(BJ)": -64.3, "r²SCAN-D4": -71.3, "LC-ωPBE-D3(BJ)": -65.2, "ωB97M-V in C-PCM": -73.9}, "energy_without_thermal_terms_by_ωB97M-V_kJ_per_mol": -155.0, "centre": "Si2", "centre's_charge": 1.9, "centre's_neighbours": [{"atoms": "Si2–N5", "group": "NH₂(Si), which leaves", "length_ang": 4.154, "bond_order": 0, "charge": -1.01, "hydrogen_bonds_accepted": 1}, {"atoms": "Si2–N1", "group": "NH₂", "length_ang": 1.744, "bond_order": 0.73, "charge": -1.02, "hydrogen_bonds_accepted": 1}, {"atoms": "Si2–F3", "group": "F", "length_ang": 1.721, "bond_order": 0.48, "charge": -0.66, "hydrogen_bonds_accepted": 0}, {"atoms": "Si2–F4", "group": "F", "length_ang": 1.754, "bond_order": 0.44, "charge": -0.64, "hydrogen_bonds_accepted": 1}, {"atoms": "Si2–O7", "group": "OH", "length_ang": 1.683, "bond_order": 0.69, "charge": -0.93, "hydrogen_bonds_accepted": 0}, {"atoms": "Si2–O14", "group": "OH", "length_ang": 1.686, "bond_order": 0.68, "charge": -0.91, "hydrogen_bonds_accepted": 1}]}], "barrier": {"at_25_C_kJ_per_mol": {"ωB97M-V": 61.1, "PBE0-D3(BJ)": 49.0, "r²SCAN-D4": 49.1, "LC-ωPBE-D3(BJ)": 54.4, "ωB97M-V in C-PCM": 70.1}, "range_over_the_methods_kJ_per_mol": 21.1, "that_range_as_percent_of_ωB97M-V's_barrier": 35, "by_ωB97M-V_it_runs": "from intermediate 1 to saddle 2", "its_parts_by_ωB97M-V_kJ_per_mol": {"energy_in_a_vacuum": 167.0, "the_continuum": -100.5, "zero_point_energy": -9.0, "thermal_enthalpy": -3.3, "minus_T_times_entropy": 6.8}, "the_same_rise_by_the_structures'_B3LYP-D4_kJ_per_mol": 58.2}, "rates": [{"celsius": 25, "barrier_by_ωB97M-V_kJ_per_mol": 61.1, "log10_of_the_rate_per_second_with_1_mol_per_L_of_etchant_with_its_parts_together": {"ωB97M-V": 2.1, "PBE0-D3(BJ)": 4.2, "r²SCAN-D4": 4.2, "LC-ωPBE-D3(BJ)": 3.3, "ωB97M-V in C-PCM": 0.5}}, {"celsius": 80, "barrier_by_ωB97M-V_kJ_per_mol": 62.1, "log10_of_the_rate_per_second_with_1_mol_per_L_of_etchant_with_its_parts_together": {"ωB97M-V": 3.7, "PBE0-D3(BJ)": 5.3, "r²SCAN-D4": 5.5, "LC-ωPBE-D3(BJ)": 4.7, "ωB97M-V in C-PCM": 2.3}}], "another_path": {"mechanism": "associative: the centre takes a new group, and the bond breaks afterwards", "points": ["the reactants' complex", {"point": "saddle 4", "what": "Between the two ends of its descents, Si2–O13 forms.", "unstable_mode_per_cm": "60i", "that_mode_mostly_changes": ["Si2–O13"], "free_energy_at_25_C_kJ_per_mol": {"ωB97M-V": 41.0, "PBE0-D3(BJ)": 45.6, "r²SCAN-D4": 38.6, "LC-ωPBE-D3(BJ)": 48.3, "ωB97M-V in C-PCM": 31.3}, "energy_without_thermal_terms_by_ωB97M-V_kJ_per_mol": -22.8, "centre": "Si2", "centre's_charge": 1.92, "centre's_neighbours": [{"atoms": "Si2–N5", "group": "NH(Si), which leaves", "length_ang": 1.69, "bond_order": 0.82, "charge": -1.22, "hydrogen_bonds_accepted": 0}, {"atoms": "Si2–N1", "group": "NH₂", "length_ang": 1.689, "bond_order": 0.86, "charge": -1.06, "hydrogen_bonds_accepted": 0, "angle_from_the_leaving_atom": 122}, {"atoms": "Si2–F3", "group": "F", "length_ang": 1.634, "bond_order": 0.59, "charge": -0.6, "hydrogen_bonds_accepted": 0, "angle_from_the_leaving_atom": 104}, {"atoms": "Si2–F4", "group": "F", "length_ang": 1.62, "bond_order": 0.61, "charge": -0.58, "hydrogen_bonds_accepted": 0, "angle_from_the_leaving_atom": 110}, {"atoms": "Si2–O13", "group": "OH₂", "length_ang": 2.739, "bond_order": 0.09, "charge": -0.81, "hydrogen_bonds_accepted": 0, "angle_from_the_leaving_atom": 83}]}, {"point": "intermediate 3", "what": "an adduct", "molecules": "Si₂H₈N₂OF₂ + C₄H₁₂N⁺ + OH⁻ + 2 H₂O", "free_energy_at_25_C_kJ_per_mol": {"ωB97M-V": 26.7, "PBE0-D3(BJ)": 27.2, "r²SCAN-D4": 18.7, "LC-ωPBE-D3(BJ)": 27.9, "ωB97M-V in C-PCM": 20.0}, "energy_without_thermal_terms_by_ωB97M-V_kJ_per_mol": -45.5, "centre": "Si2", "centre's_charge": 1.86, "centre's_neighbours": [{"atoms": "Si2–N5", "group": "NH(Si), which leaves", "length_ang": 1.73, "bond_order": 0.74, "charge": -1.19, "hydrogen_bonds_accepted": 0}, {"atoms": "Si2–N1", "group": "NH₂", "length_ang": 1.707, "bond_order": 0.83, "charge": -1.05, "hydrogen_bonds_accepted": 0, "angle_from_the_leaving_atom": 127}, {"atoms": "Si2–F3", "group": "F", "length_ang": 1.708, "bond_order": 0.49, "charge": -0.64, "hydrogen_bonds_accepted": 0, "angle_from_the_leaving_atom": 92}, {"atoms": "Si2–F4", "group": "F", "length_ang": 1.651, "bond_order": 0.57, "charge": -0.61, "hydrogen_bonds_accepted": 0, "angle_from_the_leaving_atom": 115}, {"atoms": "Si2–O13", "group": "OH₂", "length_ang": 1.902, "bond_order": 0.4, "charge": -0.74, "hydrogen_bonds_accepted": 0, "angle_from_the_leaving_atom": 91}]}, {"point": "saddle 5", "what": "Between the two ends of its descents, H36 moves from O13 to O14 and H37 moves from O14 to O7.", "unstable_mode_per_cm": "744i", "that_mode_mostly_changes": ["O7–H37", "O14–H37"], "free_energy_at_25_C_kJ_per_mol": {"ωB97M-V": 21.2, "PBE0-D3(BJ)": 21.4, "r²SCAN-D4": 10.9, "LC-ωPBE-D3(BJ)": 22.6, "ωB97M-V in C-PCM": 10.8}, "energy_without_thermal_terms_by_ωB97M-V_kJ_per_mol": -43.2, "note": "By ωB97M-V, with the thermal terms, it lies under a neighbouring minimum, and so is no barrier from that side.", "centre": "Si2", "centre's_charge": 1.86, "centre's_neighbours": [{"atoms": "Si2–N5", "group": "NH(Si), which leaves", "length_ang": 1.73, "bond_order": 0.75, "charge": -1.19, "hydrogen_bonds_accepted": 0}, {"atoms": "Si2–N1", "group": "NH₂", "length_ang": 1.709, "bond_order": 0.83, "charge": -1.05, "hydrogen_bonds_accepted": 0, "angle_from_the_leaving_atom": 127}, {"atoms": "Si2–F3", "group": "F", "length_ang": 1.712, "bond_order": 0.48, "charge": -0.64, "hydrogen_bonds_accepted": 0, "angle_from_the_leaving_atom": 91}, {"atoms": "Si2–F4", "group": "F", "length_ang": 1.653, "bond_order": 0.56, "charge": -0.61, "hydrogen_bonds_accepted": 0, "angle_from_the_leaving_atom": 115}, {"atoms": "Si2–O13", "group": "OH₂", "length_ang": 1.891, "bond_order": 0.41, "charge": -0.75, "hydrogen_bonds_accepted": 0, "angle_from_the_leaving_atom": 91}], "other_changing_bonds": [{"atoms": "O7–H37", "length_ang": 1.278, "bond_order": 0.38}, {"atoms": "O13–H36", "length_ang": 1.047, "bond_order": 0.62}, {"atoms": "O14–H36", "length_ang": 1.483, "bond_order": 0.23}, {"atoms": "O14–H37", "length_ang": 1.16, "bond_order": 0.48}]}, "intermediate 1", "saddle 2", "intermediate 2", "saddle 3", "the products' complex"], "barrier_at_25_C_kJ_per_mol": {"ωB97M-V": 61.1, "PBE0-D3(BJ)": 49.0, "r²SCAN-D4": 49.1, "LC-ωPBE-D3(BJ)": 54.4, "ωB97M-V in C-PCM": 70.1}}, "other_minima": [{"point": "intermediate 4", "what": "an adduct", "molecules": "Si₂H₈N₂OF₂ + C₄H₁₂N⁺ + OH⁻ + 2 H₂O", "free_energy_at_25_C_kJ_per_mol": {"ωB97M-V": -35.3, "PBE0-D3(BJ)": -34.5, "r²SCAN-D4": -41.1, "LC-ωPBE-D3(BJ)": -34.8, "ωB97M-V in C-PCM": -41.2}, "energy_without_thermal_terms_by_ωB97M-V_kJ_per_mol": -113.9, "centre": "Si2", "centre's_charge": 1.89, "centre's_neighbours": [{"atoms": "Si2–N5", "group": "NH(Si), which leaves", "length_ang": 1.729, "bond_order": 0.75, "charge": -1.19, "hydrogen_bonds_accepted": 0}, {"atoms": "Si2–N1", "group": "NH₃", "length_ang": 1.977, "bond_order": 0.43, "charge": -0.78, "hydrogen_bonds_accepted": 0, "angle_from_the_leaving_atom": 90}, {"atoms": "Si2–F3", "group": "F", "length_ang": 1.656, "bond_order": 0.56, "charge": -0.61, "hydrogen_bonds_accepted": 0, "angle_from_the_leaving_atom": 119}, {"atoms": "Si2–F4", "group": "F", "length_ang": 1.711, "bond_order": 0.49, "charge": -0.64, "hydrogen_bonds_accepted": 0, "angle_from_the_leaving_atom": 90}, {"atoms": "Si2–O7", "group": "OH", "length_ang": 1.641, "bond_order": 0.78, "charge": -0.96, "hydrogen_bonds_accepted": 0, "angle_from_the_leaving_atom": 126}]}], "net_reaction": {"about": "That bond's reaction with the neutral reagent, between separate molecules in the continuum with no explicit water, each at 1 mol/L but for water, which is pure. Against eight measured equilibria, ωB97M-V's net reactions are 28 kJ/mol (109%) too favourable for the four in which HF replaces a borate's OH, and 6 (47%) off on average for the rest.", "smiles": "N[Si](F)(F)N[SiH3] + O >> N[SiH3] + N[Si](O)(F)F", "free_energy_at_25_C_kJ_per_mol": {"ωB97M-V": -32.6, "PBE0-D3(BJ)": -29.9, "r²SCAN-D4": -35.5, "LC-ωPBE-D3(BJ)": -28.6, "CCSD(T)": -31.8, "ωB97M-V in C-PCM": -37.2}, "energy_without_thermal_terms_by_ωB97M-V_kJ_per_mol": -17.5}, "other_saddles_or_held_points": {"about": "These are the structures' own B3LYP-D4 energies, with no thermal terms, above the reactants' complex. None is on the paths above.", "list": [{"between": ["an adduct", "an adduct"], "is_a_saddle": true, "energy_kJ_per_mol": -43.1, "changing_bonds_ang": ["N–H 1.26", "O–H 1.27"]}, {"between": ["intermediate 4", "intermediate 1"], "is_a_saddle": true, "energy_kJ_per_mol": -34.7, "changing_bonds_ang": ["N–H 1.08", "O–H 1.26", "O–H 1.17"]}, {"between": ["the products' complex", "an adduct"], "is_a_saddle": true, "energy_kJ_per_mol": -26.2, "changing_bonds_ang": ["Si–N 2.77"]}, {"between": ["an adduct", "an adduct"], "is_a_saddle": true, "energy_kJ_per_mol": -25.4, "changing_bonds_ang": ["O–H 1.21", "O–H 1.22"]}, {"between": ["the products' complex", "an adduct"], "is_a_saddle": true, "energy_kJ_per_mol": -24.1, "changing_bonds_ang": ["Si–N 2.52"]}, {"between": ["intermediate 1", "an adduct"], "is_a_saddle": true, "energy_kJ_per_mol": -10.7, "changing_bonds_ang": ["Si–O 2.66", "O–H 1.56"]}, {"between": ["the products' complex", "intermediate 1"], "is_a_saddle": true, "energy_kJ_per_mol": -8.9, "changing_bonds_ang": ["Si–N 1.95", "N–H 1.21", "O–H 1.33"]}, {"between": ["intermediate 4", "an adduct"], "is_a_saddle": true, "energy_kJ_per_mol": -3.1, "changing_bonds_ang": ["Si–O 2.45", "O–H 1.03", "O–H 1.54"]}]}, "starts_in_the_search": 8096, "doubts": ["Some of these results are doubtful; see the notes after them."], "series": ["Si–NHSiH₃, with NH₂ or F on the centre, in which what changes is the number of F groups on the centre", "Si(NH₂)F₂–NHSiH₃ with each etchant"], "structures_ang": {"the separate cluster": ["N 0.248 1.161 1.427", "Si 1.192 0.328 0.321", "F 2.471 -0.463 0.915", "F 1.914 1.456 -0.581", "N 0.290 -0.795 -0.556", "Si -1.391 -0.720 -1.014", "H 0.493 2.091 1.761", "H -0.384 0.680 2.063", "H 0.787 -1.632 -0.867", "H -2.291 -1.127 0.095", "H -1.588 -1.644 -2.155", "H -1.741 0.665 -1.408"], "the reactants' complex": ["N 1.367 1.319 1.826", "Si -0.271 1.036 2.120", "F -0.717 1.993 3.348", "F -0.570 -0.406 2.800", "N -1.210 1.233 0.749", "Si -2.889 0.923 0.474", "O -0.244 4.657 -0.494", "C 1.430 -2.479 0.056", "N 0.133 -2.706 -0.661", "C -0.186 -1.511 -1.509", "C -0.963 -2.913 0.341", "C 0.250 -3.920 -1.531", "O 0.095 2.297 -1.439", "O 1.632 4.248 1.511", "O 2.287 0.990 -1.013", "H 1.759 1.076 0.905", "H 2.046 1.156 2.569", "H -0.709 1.643 -0.092", "H -3.087 -0.051 -0.630", "H -3.480 0.370 1.717", "H -3.615 2.167 0.107", "H -1.134 4.675 -0.111", "H 1.333 -1.586 0.682", "H 1.643 -3.359 0.675", "H 2.220 -2.334 -0.690", "H -0.280 -0.637 -0.856", "H -1.131 -1.699 -2.031", "H 0.629 -1.367 -2.227", "H -0.724 -3.800 0.939", "H -1.905 -3.057 -0.199", "H -1.020 -2.027 0.982", "H 0.488 -4.782 -0.897", "H 1.051 -3.749 -2.261", "H -0.707 -4.075 -2.044", "H -0.152 3.723 -0.918", "H -0.344 2.107 -2.280", "H 0.957 4.437 0.816", "H 1.567 3.277 1.643", "H 1.438 1.513 -1.239", "H 3.011 1.619 -1.141"], "saddle 1": ["N 2.932 1.358 -2.119", "Si 2.265 1.316 -0.559", "F 2.642 -0.031 0.255", "F 3.099 2.426 0.277", "N 0.636 1.727 -0.377", "Si -0.155 2.720 0.807", "O -2.854 1.680 -1.289", "C -1.590 -2.780 2.541", "N -0.658 -1.860 1.812", "C -1.388 -1.202 0.680", "C 0.500 -2.644 1.271", "C -0.150 -0.813 2.757", "O -0.959 0.731 -2.821", "O 0.756 2.526 -3.795", "O 1.029 -0.797 -2.121", "H 2.886 0.508 -2.677", "H 3.833 1.824 -2.230", "H 0.029 1.398 -1.136", "H -1.325 2.025 1.394", "H 0.819 3.010 1.885", "H -0.629 4.002 0.226", "H -2.835 1.154 -0.477", "H -1.957 -3.534 1.835", "H -1.038 -3.258 3.359", "H -2.424 -2.188 2.936", "H -1.734 -1.980 -0.010", "H -0.699 -0.520 0.174", "H -2.240 -0.646 1.090", "H 1.016 -3.125 2.111", "H 1.175 -1.953 0.755", "H 0.115 -3.399 0.576", "H 0.546 -0.165 2.214", "H 0.365 -1.313 3.586", "H -1.003 -0.235 3.129", "H -2.120 1.290 -1.873", "H -1.425 0.300 -3.551", "H 0.070 1.868 -3.464", "H 1.556 2.278 -3.288", "H 0.699 -1.433 -1.473", "H 0.212 -0.263 -2.411"], "intermediate 1": ["N 2.623 0.731 -2.412", "Si 1.728 0.355 -0.953", "F 3.180 -0.268 -0.208", "F 0.261 0.932 -1.701", "N 1.525 1.457 0.374", "Si 2.540 1.642 1.750", "O 1.020 -1.182 -0.863", "C -0.717 -0.888 2.214", "N -1.964 -0.089 1.982", "C -1.773 1.299 2.514", "C -2.251 -0.027 0.510", "C -3.114 -0.739 2.689", "O 2.123 -1.185 -4.359", "O -0.475 -0.128 -4.155", "O -1.063 -2.254 -2.308", "H 3.631 0.833 -2.303", "H 2.267 1.505 -2.971", "H 0.712 2.067 0.331", "H 3.930 2.057 1.423", "H 1.944 2.712 2.597", "H 2.637 0.418 2.591", "H 1.607 -1.842 -0.467", "H -0.522 -0.921 3.293", "H 0.109 -0.399 1.688", "H -0.874 -1.899 1.821", "H -0.934 1.763 1.984", "H -1.556 1.234 3.587", "H -2.694 1.868 2.343", "H -3.162 0.564 0.360", "H -1.399 0.442 0.005", "H -2.392 -1.049 0.142", "H -4.016 -0.141 2.509", "H -2.888 -0.777 3.761", "H -3.241 -1.752 2.289", "H 2.111 -2.063 -3.949", "H 2.367 -0.555 -3.615", "H 0.396 -0.537 -4.366", "H -0.290 0.353 -3.323", "H -1.050 -1.631 -3.062", "H -0.333 -1.909 -1.742"], "saddle 2": ["N 0.505 -0.630 2.881", "Si 0.985 -2.206 2.330", "F 0.043 -3.558 2.557", "F 1.734 -2.515 3.841", "N 0.037 -1.918 0.657", "Si -1.463 -2.777 0.327", "O 2.247 1.241 1.457", "C -0.507 0.834 -1.818", "N -1.200 1.978 -1.141", "C -0.285 3.166 -1.111", "C -2.447 2.323 -1.897", "C -1.557 1.591 0.263", "O 1.848 -2.199 -1.046", "O 2.429 -2.498 1.558", "O 3.047 0.152 -1.014", "H -0.343 -0.193 2.529", "H 0.628 -0.414 3.868", "H -0.121 -0.914 0.534", "H -2.445 -2.648 1.430", "H -1.168 -4.204 0.071", "H -2.071 -2.193 -0.896", "H 1.767 -2.937 -1.666", "H 0.401 0.594 -1.254", "H -0.255 1.136 -2.840", "H -1.186 -0.027 -1.829", "H -0.806 3.993 -0.615", "H -0.032 3.435 -2.143", "H 0.618 2.893 -0.553", "H -3.100 1.443 -1.909", "H -2.941 3.160 -1.390", "H -2.168 2.606 -2.919", "H -2.213 0.713 0.226", "H -2.072 2.435 0.736", "H -0.633 1.356 0.802", "H 1.686 0.583 1.930", "H 0.849 -2.119 -0.266", "H 2.395 -2.468 0.571", "H 2.487 0.819 0.602", "H 2.607 -0.740 -1.137", "H 2.701 0.705 -1.730"], "intermediate 2": ["N 1.489 -1.387 2.200", "Si 1.100 -2.827 1.332", "F 0.023 -3.919 1.954", "F 2.380 -3.681 2.043", "N -0.545 -1.887 0.561", "Si -1.965 -2.900 0.177", "O 3.432 0.124 0.618", "C -1.725 3.282 0.591", "N -0.998 2.270 -0.241", "C 0.127 1.682 0.556", "C -1.946 1.183 -0.649", "C -0.446 2.935 -1.467", "O 0.678 -1.423 -1.867", "O 1.620 -3.130 -0.197", "O 2.572 0.293 -2.025", "H 0.808 -0.653 2.371", "H 2.118 -1.479 2.995", "H -0.841 -1.104 1.153", "H -2.688 -3.216 1.424", "H -1.500 -4.118 -0.515", "H -2.853 -2.128 -0.726", "H 0.264 -1.739 -2.682", "H -2.543 3.702 -0.006", "H -1.018 4.069 0.879", "H -2.120 2.780 1.482", "H 0.644 0.942 -0.064", "H -0.293 1.202 1.448", "H 0.812 2.488 0.842", "H -1.398 0.455 -1.257", "H -2.335 0.703 0.257", "H -2.762 1.631 -1.227", "H -1.280 3.363 -2.036", "H 0.077 2.180 -2.065", "H 0.248 3.723 -1.153", "H 2.743 -0.392 1.096", "H -0.211 -1.471 -0.345", "H 1.259 -2.527 -0.941", "H 3.112 0.187 -0.312", "H 1.789 -0.374 -2.023", "H 2.169 1.159 -2.183"], "saddle 3": ["N 1.483 -1.407 2.198", "Si 1.273 -2.869 1.321", "F 0.219 -3.978 1.905", "F 2.608 -3.636 1.959", "N -0.746 -1.862 0.588", "Si -2.028 -2.991 0.173", "O 3.398 0.224 0.710", "C -1.593 3.361 0.567", "N -0.993 2.265 -0.260", "C 0.099 1.594 0.518", "C -2.053 1.263 -0.607", "C -0.423 2.844 -1.521", "O 0.728 -1.397 -1.864", "O 1.614 -3.004 -0.244", "O 2.617 0.369 -1.965", "H 0.714 -0.763 2.351", "H 2.067 -1.464 3.032", "H -1.068 -1.146 1.244", "H -2.645 -3.493 1.421", "H -1.449 -4.103 -0.613", "H -3.083 -2.338 -0.646", "H 0.494 -1.837 -2.693", "H -2.386 3.843 -0.017", "H -0.806 4.083 0.813", "H -2.006 2.919 1.482", "H 0.529 0.799 -0.099", "H -0.335 1.174 1.433", "H 0.863 2.341 0.763", "H -1.601 0.477 -1.221", "H -2.448 0.838 0.323", "H -2.847 1.776 -1.163", "H -1.231 3.338 -2.073", "H 0.003 2.027 -2.116", "H 0.355 3.567 -1.251", "H 2.714 -0.324 1.160", "H -0.406 -1.380 -0.260", "H 1.206 -2.306 -1.002", "H 3.108 0.278 -0.230", "H 1.855 -0.309 -1.985", "H 2.198 1.226 -2.131"], "the products' complex": ["N -2.512 0.397 0.637", "Si -1.733 1.845 1.220", "F -0.988 2.100 -0.311", "F -2.467 1.592 2.792", "N 1.511 -0.721 1.608", "Si 2.410 -0.931 3.075", "O -2.476 3.354 1.176", "C -0.326 0.560 -3.259", "N 0.731 -0.288 -2.617", "C 1.677 0.591 -1.853", "C 0.087 -1.262 -1.677", "C 1.484 -1.038 -3.673", "O -1.930 -0.811 4.093", "O -0.198 1.762 1.915", "O -1.089 -1.866 1.633", "H -1.564 -1.102 1.212", "H -2.600 0.296 -0.372", "H 1.052 0.190 1.491", "H 1.516 -0.578 4.204", "H 2.820 -2.354 3.176", "H 3.641 -0.097 3.187", "H -3.383 0.128 1.089", "H -0.854 1.106 -2.469", "H -1.014 -0.097 -3.804", "H 0.163 1.258 -3.949", "H 2.140 1.294 -2.555", "H 2.440 -0.043 -1.387", "H 1.104 1.130 -1.090", "H -0.606 -1.891 -2.247", "H 0.871 -1.874 -1.218", "H -0.452 -0.700 -0.908", "H 0.777 -1.672 -4.220", "H 1.951 -0.313 -4.350", "H 2.249 -1.653 -3.184", "H -2.161 0.069 3.735", "H -1.606 -1.291 3.297", "H 1.974 -0.983 0.737", "H -0.224 1.628 2.872", "H -2.274 3.845 0.367", "H -0.141 -1.579 1.626"], "saddle 4": ["N -1.240 -0.436 -3.861", "Si -0.388 -0.405 -2.403", "F 1.133 -0.697 -2.924", "F -0.633 -1.689 -1.446", "N -0.246 1.001 -1.478", "Si 0.906 2.279 -1.657", "O -1.966 1.795 0.703", "C 2.652 -1.377 2.976", "N 1.825 -1.125 1.752", "C 2.717 -1.062 0.549", "C 0.832 -2.236 1.581", "C 1.094 0.176 1.899", "O -3.011 -0.230 -1.631", "O -2.622 -0.632 1.123", "O -3.427 2.543 -1.261", "H -2.255 -0.426 -3.874", "H -0.841 -0.905 -4.671", "H -0.914 1.182 -0.701", "H 2.143 2.073 -0.856", "H 1.311 2.405 -3.079", "H 0.284 3.548 -1.206", "H -1.578 2.380 1.367", "H 3.180 -2.330 2.849", "H 1.984 -1.422 3.844", "H 3.369 -0.555 3.086", "H 3.436 -0.248 0.692", "H 3.237 -2.022 0.451", "H 2.098 -0.871 -0.334", "H 0.181 -2.258 2.463", "H 1.381 -3.180 1.487", "H 0.246 -2.041 0.677", "H 0.445 0.113 2.780", "H 1.832 0.977 2.021", "H 0.497 0.341 0.996", "H -3.226 0.729 -1.607", "H -2.953 -0.479 -0.681", "H -2.352 0.360 1.068", "H -3.438 -0.649 1.642", "H -2.863 3.021 -1.886", "H -2.829 2.355 -0.448"], "intermediate 3": ["N -1.454 -0.327 -3.819", "Si -0.633 -0.254 -2.323", "F 0.899 -0.260 -3.078", "F -0.297 -1.672 -1.547", "N -0.238 1.171 -1.427", "Si 1.171 2.150 -1.604", "O -2.779 2.174 0.926", "C 2.603 -1.379 3.002", "N 1.795 -1.165 1.758", "C 2.692 -1.236 0.558", "C 0.743 -2.229 1.655", "C 1.142 0.183 1.814", "O -2.329 -0.356 -1.469", "O -2.304 -0.310 1.125", "O -3.674 1.866 -1.426", "H -2.459 -0.412 -3.918", "H -0.965 -0.282 -4.706", "H -0.941 1.540 -0.789", "H 2.431 1.455 -1.236", "H 1.351 2.685 -2.980", "H 1.013 3.309 -0.684", "H -1.963 2.693 0.968", "H 3.076 -2.367 2.945", "H 1.931 -1.326 3.866", "H 3.366 -0.593 3.061", "H 3.454 -0.453 0.647", "H 3.161 -2.226 0.534", "H 2.084 -1.076 -0.339", "H 0.087 -2.153 2.530", "H 1.241 -3.205 1.633", "H 0.176 -2.066 0.732", "H 0.490 0.218 2.694", "H 1.926 0.946 1.887", "H 0.555 0.324 0.900", "H -2.888 0.487 -1.577", "H -2.294 -0.476 -0.460", "H -2.488 0.721 1.109", "H -3.086 -0.713 1.529", "H -3.303 2.537 -2.018", "H -3.293 2.080 -0.473"], "saddle 5": ["N 0.572 -3.137 -3.008", "Si 0.537 -2.123 -1.633", "F 2.139 -2.545 -1.202", "F -0.040 -2.748 -0.216", "N 0.922 -0.437 -1.579", "Si 2.489 0.254 -1.397", "O -1.605 1.591 -1.861", "C 0.365 1.827 1.522", "N 0.198 0.866 2.661", "C -1.244 0.821 3.069", "C 0.639 -0.501 2.231", "C 1.031 1.319 3.822", "O -1.273 -1.743 -2.030", "O -2.409 -0.184 -0.408", "O -1.667 0.050 -3.954", "H 1.415 -3.617 -3.305", "H -0.216 -3.290 -3.628", "H 0.171 0.236 -1.725", "H 3.119 -0.007 -0.075", "H 3.456 -0.196 -2.434", "H 2.337 1.728 -1.531", "H -2.170 2.377 -1.855", "H -0.237 1.476 0.677", "H 1.426 1.858 1.249", "H 0.027 2.817 1.849", "H -1.548 1.826 3.383", "H -1.838 0.492 2.209", "H -1.347 0.113 3.900", "H 1.693 -0.449 1.937", "H 0.026 -0.816 1.381", "H 0.509 -1.188 3.075", "H 2.081 1.346 3.507", "H 0.696 2.319 4.122", "H 0.897 0.608 4.645", "H -1.391 -1.191 -2.859", "H -1.775 -1.183 -1.302", "H -2.089 0.716 -1.065", "H -3.372 -0.252 -0.469", "H -0.877 0.220 -4.489", "H -1.647 0.748 -3.211"], "intermediate 4": ["N 1.721 -0.200 -2.530", "Si 0.074 0.864 -2.271", "F 0.109 1.066 -3.914", "F -1.305 1.874 -2.187", "N 0.954 1.968 -1.272", "Si 0.383 3.481 -0.661", "O -0.767 -0.441 -1.740", "C -2.080 0.679 1.482", "N -1.030 0.021 2.326", "C -1.428 0.096 3.769", "C 0.280 0.722 2.132", "C -0.893 -1.416 1.919", "O 2.307 -1.778 -0.004", "O 1.074 -2.860 -3.849", "O 0.328 -2.747 -1.369", "H 2.469 0.358 -2.952", "H 1.561 -1.005 -3.154", "H 1.921 1.753 -1.039", "H -0.787 3.361 0.243", "H 0.023 4.451 -1.730", "H 1.500 4.072 0.125", "H 2.089 -0.592 -1.649", "H -1.774 0.609 0.432", "H -3.030 0.156 1.641", "H -2.163 1.728 1.787", "H -1.526 1.152 4.048", "H -2.385 -0.423 3.894", "H -0.649 -0.388 4.371", "H 0.168 1.765 2.450", "H 0.547 0.676 1.070", "H 1.039 0.216 2.742", "H -1.857 -1.914 2.072", "H -0.119 -1.881 2.540", "H -0.607 -1.453 0.862", "H 1.935 -1.287 0.742", "H 1.509 -2.221 -0.454", "H 0.725 -2.911 -2.894", "H 0.285 -2.794 -4.405", "H -0.331 -1.353 -1.587", "H -0.272 -3.404 -0.990"]}, "notes_on_the_results": {"doubts": ["For saddle 1: the surface is so flat that the vibrations don't confirm it as a saddle."]}, "run_times": ["search by a learned potential (OrbMol-v2) plus a model of solvation (40 atoms): 968 s on 32 vCPUs (AMD EPYC).", "convergence of saddles, with the descents to their ends, by B3LYP-D4 in C-PCM water, in PySCF, 13 runs (40 atoms): 673 to 2,478 s each on 16 vCPUs (AMD EPYC, Intel Xeon).", "relaxation of the lowest candidates by B3LYP-D4 in C-PCM water, in PySCF, 7 runs (40 atoms): 87 to 1,383 s each on 16 vCPUs (AMD EPYC).", "vibrations by B3LYP-D4 in C-PCM water, in PySCF, 11 runs (40 atoms): 1,303 to 2,668 s each on 32 vCPUs (AMD EPYC).", "def2-TZVPD single points in PySCF, in four functionals in SMD water, and in ωB97M-V also in C-PCM and a vacuum, 16 runs (40 atoms): 1,321 to 1,877 s each on 8 vCPUs (AMD EPYC, Intel Xeon).", "search by a learned potential (OrbMol-v2) plus a model of solvation, 2 runs (12 to 28 atoms): 94 to 2,044 s each on 16 vCPUs (AMD EPYC).", "relaxation of the lowest candidates by B3LYP-D4 in C-PCM water, in PySCF, 4 runs (3 to 12 atoms): 17 to 123 s each on 4 vCPUs (AMD EPYC).", "vibrations by B3LYP-D4 in C-PCM water, in PySCF, 4 runs (3 to 12 atoms): 7 to 238 s each on 4 vCPUs (AMD EPYC).", "relaxation of the lowest candidates by B3LYP-D4 in C-PCM water, in PySCF (28 atoms): 419 s on 8 vCPUs (AMD EPYC).", "vibrations by B3LYP-D4 in C-PCM water, in PySCF (28 atoms): 659 s on 16 vCPUs (AMD EPYC).", "search by a learned potential (OrbMol-v2) plus a model of solvation, 3 runs (3 to 8 atoms): 10 to 170 s each on 4 vCPUs (AMD EPYC).", "def2-TZVPD single points in PySCF, in four functionals in SMD water, and in ωB97M-V also in C-PCM and a vacuum, 5 runs (3 to 28 atoms): 18 to 758 s each on 4 vCPUs (AMD EPYC)."]}